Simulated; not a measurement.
{"formula": "KCoPO4·H2O", "space_group": "Pc", "property": "magnetic ground state among collinear orders", "method": {"name": "r²SCAN+U (U = 2.3 eV on Co)", "program": "dft", "known_error": "On oxides and halides with a U in our tests, it told rightly whether a magnet has a net moment or is an antiferromagnet in 158 of 184, missed measured ordered moments by 0.3 μB on average, and gave an order to 10 of 11 that really have none. Its competing phases and elements may have used one too. Put on one zero, their energies agreed within 0.13 meV per atom in nine of ten, but about one magnetic run in fifty ended in another state."}, "notes": ["The moments are spins alone, and a site's is that within a sphere whose radius is about 0.4 of its atom's shortest bond.", "A label such as O1 counts that element's sites, in the structure's order.", "In our tests on oxides, the gap in r²SCAN with a U missed measured ones by 0.5 eV on average, and was about as often too wide as too narrow."], "caution": "Some of these results are doubtful; see the notes after them.", "values": {"magnetic_order": "antiferromagnetic", "kind_of_order_is_decided_in_this_method": true, "net_moment_μB_per_formula_unit": 0.0, "site_moments_μB": {"Co": [2.61, -2.61], "O1": [0.05, -0.05]}, "list_of_orders": [{"order": "spins opposed in half of the Co–Co pairs at 3.69 Å, none at 4.75 Å and none at 8.26 Å", "energy_meV_per_magnetic_atom": -2.1}, {"order": "spins opposed in half of the Co–Co pairs at 3.69 Å, none at 4.75 Å and all at 8.26 Å", "energy_meV_per_magnetic_atom": -2.1}, {"order": "spins opposed in half of the Co–Co pairs at 3.69 Å, all at 4.75 Å and none at 8.26 Å", "energy_meV_per_magnetic_atom": -2.0}, {"order": "the ground state's order (spins opposed in half of the Co–Co pairs at 3.69 Å, all at 4.75 Å and all at 8.26 Å)", "energy_meV_per_magnetic_atom": -2.0}, {"order": "spins opposed in all of the Co–Co pairs at 3.69 Å, none at 4.75 Å and none at 8.26 Å", "energy_meV_per_magnetic_atom": -1.4}, {"order": "parallel spins", "energy_meV_per_magnetic_atom": 0}]}, "structure": {"cell": {"a": 4.786, "b": 8.251, "c": 7.184, "beta": 128.95}, "sites": [["K", "2a", 0, 0.0443, 0], ["Co", "2a", 0.1202, 0.4853, 0.9952], ["H", "2a", 0.476, 0.3097, 0.8903], ["H", "2a", 0.6522, 0.2933, 0.1632], ["P", "2a", 0.5607, 0.2859, 0.5001], ["O", "2a", 0.215, 0.377, 0.2862], ["O", "2a", 0.4248, 0.2868, 1], ["O", "2a", 0.4915, 0.1062, 0.4958], ["O", "2a", 0.6452, 0.3695, 0.7266], ["O", "2a", 0.8676, 0.3127, 0.4892]], "relaxed_in": "r²SCAN+U (U = 2.3 eV on Co)", "starting_structure": "a calculated one from the Materials Project"}, "ground_state": {"method": "r²SCAN+U", "program": "dft", "energy_above_hull_meV_per_atom": 1}, "notes_on_the_results": {"notes": ["By their coarse meshes of k-points, the list's energies can be several meV off.", "The crystal's relaxation began in space group Pm with 20 atoms in the primitive cell, and didn't keep that symmetry.", "Spins are parallel out to 3.60 Å, and opposed in all of the Co–Co pairs at 3.78 Å and in all at 4.79 Å. The spins form alternating (110) layers, 3.4 Å apart.", "This is the lowest state found from 11 collinear starts. The list's distances and energies, per Co, are from rougher runs with fewer k-points, on the structure to which parallel spins first relaxed. With the two compared states relaxed and with the full k-points, this state lies 2.5 meV per Co below parallel spins. The order that is lowest in the list ends 0.6 meV per Co above this one. The list leaves out further states, from −1.4 up.", "Parallel spins gain 11.0 meV per Co by a distortion that changes the crystal's symmetry, to which an opposed order led, and the comparison allows for that.", "The electrons with a U may settle in several states, and this is the lowest that a search found in this cell."]}}